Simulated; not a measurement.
{"material": "amorphous SiO₂/largely crystalline HfO₂ with an oxide layer of 50% B and 50% V", "family": "dipole layers between amorphous silica and largely crystalline hafnia", "design": {"dopant": "B", "codopant": "V", "share": 50}, "added_cations_1e14_per_cm2": {"B": 3.63, "V": 3.63}, "method": "Learned potentials made this structure. NEP89 quenched the two films, and PET-MAD relaxed them, and then, with every mass set to 25 u, melted the middle of the stack at 5000 K, held it at 3200 K for 4.5 ps, cooled it to 1400 K in 9 ps and then to 100 K, and relaxed it. r²SCAN at 500 eV (PAW, Γ point, dipole correction) then relaxed it for up to 12 steps, towards 0.12 eV/Å. Atoms tagged 0 stayed where the potentials put them, and those tagged 2 moved as one body. The undoped stacks' and crystalline oxides' values were calculated beforehand in the DFT code, with the same PAW files. A threshold shift is the vacuum step of a blank, which is the same stack with a layer of HfO₂, less this stack's.", "check_against_measurements": "This method missed its check: for six elements, differences between mean shifts were 0.32 V off, where 0.25 was allowed and predicting no change gives 0.44. That supports a large change's direction, and not its size. The other quantities are unchecked. No measured shift was compared for B. No measured shift was compared for V.", "limits": "There is no silicon channel, gate metal or fixed charge, and the layer was put at the interface by hand. The potentials have no explicit long-range electrostatics. PET-MAD's energies favour large dipoles more than r²SCAN's do, so it probably exaggerates differences between layers. The slab's free faces can set its gap. The melt's height is fixed by an assumed volume for each oxide, which the added thickness mostly repeats.", "note": "This is one small glass. Its step scatters from glass to glass by 0.6 to 1.2 V, depending on the layer, so only the mean of many is a prediction. A state's shares are as the DFT code divides it among the atoms, and another division would give other shares.", "zero_of_the_shifts": "The blank only adds HfO₂ to HfO₂, which should shift nothing, yet its vacuum step lies 0.26 ± 0.05 V from that of the stack with no layer, for an unknown cause. So the zero of these shifts is unsure by about that much, and those from the blank were mostly more negative than the measured ones. This layer's mean shift is negative from the blank and positive from the stack with no layer, so the calculation doesn't show which way it moves a threshold.", "threshold_shift_of_all_cells_V": {"mean": -0.164, "standard_error": 0.074, "cells": 119, "mean_from_the_stack_with_no_layer": 0.111}, "r2SCAN": {"vacuum_step_hafnia_less_silica_eV": -1.269, "slab_gap_eV": 2.348, "highest_filled_state_shares": {"O": 0.96, "Si": 0.0, "Hf": 0.04, "B": 0.0, "V": 0.0}, "lowest_empty_state_shares": {"O": 0.26, "Si": 0.0, "Hf": 0.01, "B": 0.01, "V": 0.71}, "threshold_shift_V": -0.356, "largest_force_left_eV_per_angstrom": 0.493, "dopants": {"B": {"effective_coordination_number": 3.18, "oxygen_bond_angstrom": 1.39, "share_of_its_oxygens_on_Si": 0.27, "share_of_its_oxygens_on_Hf": 0.27}, "V": {"effective_coordination_number": 3.72, "oxygen_bond_angstrom": 1.706, "share_of_its_oxygens_on_Si": 0.2, "share_of_its_oxygens_on_Hf": 0.4}}, "Si_O_Si_bridges": 45, "oxygens_on_one_Si": 6, "O_O_bonds": 0}, "structure_from_the_learned_potentials": {"cell_angstrom": [10.5, 10.5, 30.0], "elements": "O Si O O O O O O O O O O O Si Si Si O O Si Si O O O O Si Si O Si Si O Si O Si O O O O Si O Si Si O O O Si O O O O O Si O O O O O O O Si O Si O Si O O Si Si Si Si O O O O Hf O O O Hf O O O Hf O O Hf O O Hf Hf O O Hf O O O O Hf O O O O Hf Hf O Hf O Hf Hf O Hf O O O Hf O O Hf O O Hf O O O Hf Hf O Hf O O O O Hf Hf O O Hf O O O O O Hf O O B O O O O O O O O V B V O V O O B V O O O B O O", "tags": "100110001110111100110010000011100110110001111101011010011110000111001100121121222111221122211111122121222221211212221121221121112212211221112221111111111111111111111111", "positions_angstrom": [[8.504, 9.473, 13.542], [8.002, 7.991, 6.381], [7.133, 3.147, 7.752], [7.937, 6.574, 9.836], [1.008, 6.459, 10.837], [8.863, 3.274, 5.844], [6.727, 7.056, 5.994], [1.797, 2.548, 8.831], [9.986, 7.362, 12.858], [3.247, 5.263, 11.086], [3.068, 7.912, 10.199], [3.029, 1.208, 6.917], [0.235, 9.782, 12.179], [7.115, 10.262, 13.699], [10.083, 3.277, 12.292], [3.317, 7.157, 13.629], [7.755, 9.486, 5.719], [6.931, 1.698, 5.495], [4.669, 5.233, 11.818], [4.442, 9.77, 12.736], [6.109, 5.636, 8.127], [7.339, 0.576, 7.855], [0.263, 2.801, 10.888], [2.779, 5.827, 8.732], [5.842, 5.8, 6.54], [6.678, 1.872, 8.622], [9.803, 2.257, 8.3], [6.895, 0.259, 6.297], [4.338, 8.859, 9.83], [2.205, 7.192, 18.803], [0.582, 6.267, 12.401], [10.271, 7.116, 8.512], [10.006, 3.238, 6.981], [0.548, 0.4, 9.762], [3.513, 7.09, 15.233], [5.298, 10.439, 6.299], [5.845, 5.435, 10.751], [7.775, 1.753, 11.5], [10.113, 4.796, 7.427], [2.876, 5.554, 7.133], [8.895, 7.682, 9.17], [6.894, 2.091, 10.193], [8.479, 3.097, 12.06], [4.502, 9.871, 11.108], [10.008, 8.907, 13.348], [2.399, 2.743, 14.77], [8.03, 8.326, 7.966], [1.912, 6.444, 13.314], [1.516, 6.285, 6.548], [4.287, 8.664, 17.348], [10.034, 10.136, 10.768], [4.183, 9.732, 8.464], [6.977, 1.057, 12.71], [0.881, 2.665, 6.332], [4.234, 6.1, 6.409], [9.354, 8.8, 10.21], [3.308, 8.698, 13.154], [4.109, 0.662, 13.523], [2.492, 6.393, 10.194], [3.01, 3.944, 6.939], [10.464, 6.344, 7.088], [6.355, 4.455, 5.725], [4.367, 0.51, 7.502], [10.439, 4.812, 12.592], [8.857, 0.698, 10.987], [6.346, 6.39, 9.553], [2.219, 2.569, 7.251], [7.271, 3.165, 6.139], [0.43, 2.007, 9.486], [5.595, 7.834, 9.633], [9.401, 7.14, 6.082], [5.075, 1.674, 8.405], [7.376, 9.29, 17.469], [9.213, 10.054, 24.077], [4.279, 10.034, 20.404], [9.537, 9.603, 19.527], [5.712, 8.59, 22.684], [9.296, 5.832, 20.319], [2.213, 0.813, 22.497], [2.214, 3.339, 22.685], [7.463, 0.848, 24.453], [7.634, 8.404, 19.263], [5.776, 7.331, 19.08], [9.226, 7.2, 18.775], [7.462, 7.472, 22.974], [3.961, 6.098, 24.445], [7.573, 7.192, 20.898], [3.71, 3.355, 19.073], [2.213, 10.056, 24.078], [3.964, 8.906, 24.505], [9.211, 0.808, 22.494], [5.725, 0.906, 20.12], [7.172, 10.036, 20.338], [9.211, 4.63, 18.518], [2.229, 4.616, 18.565], [7.562, 4.743, 20.465], [7.682, 3.358, 18.912], [3.963, 0.848, 24.448], [2.213, 8.589, 22.686], [4.206, 0.857, 15.948], [5.714, 6.065, 22.492], [2.122, 5.85, 20.336], [3.963, 2.223, 22.978], [9.213, 3.334, 22.689], [5.713, 4.807, 24.074], [7.46, 3.658, 24.504], [3.961, 7.474, 22.975], [0.451, 3.504, 18.49], [7.462, 8.906, 24.5], [3.786, 8.453, 19.288], [3.994, 2.083, 20.79], [0.464, 3.655, 24.504], [7.404, 2.081, 20.766], [5.714, 10.057, 24.077], [9.214, 8.585, 22.686], [0.46, 6.096, 24.454], [9.097, 0.801, 20.406], [3.889, 7.21, 20.868], [9.216, 6.058, 22.493], [2.326, 0.792, 20.4], [2.207, 6.062, 22.495], [3.963, 3.657, 24.503], [3.865, 4.769, 20.552], [0.474, 8.361, 18.796], [0.462, 7.468, 22.979], [1.952, 9.586, 19.527], [5.727, 5.734, 20.395], [5.117, 5.594, 16.964], [0.463, 8.905, 24.505], [7.462, 6.099, 24.445], [6.862, 0.33, 15.2], [2.212, 4.806, 24.077], [7.462, 2.221, 22.979], [0.461, 7.219, 20.787], [7.07, 3.699, 16.822], [0.463, 2.22, 22.978], [5.713, 3.34, 22.683], [9.419, 2.179, 19.006], [4.357, 1.221, 18.366], [0.466, 1.432, 20.95], [5.715, 0.814, 22.496], [9.213, 4.805, 24.077], [0.461, 0.846, 24.449], [0.459, 4.615, 20.396], [4.411, 1.334, 14.66], [5.898, 9.287, 13.257], [9.059, 0.704, 16.672], [6.116, 7.766, 15.592], [1.97, 2.144, 18.975], [5.155, 2.521, 14.607], [0.31, 8.99, 14.723], [4.579, 6.422, 12.913], [6.907, 1.399, 18.265], [4.82, 7.351, 16.375], [0.682, 9.733, 15.812], [7.524, 0.373, 16.866], [4.906, 3.781, 12.536], [5.596, 4.136, 16.244], [1.136, 0.524, 15.607], [4.283, 3.038, 16.971], [4.304, 1.616, 17.069], [0.941, 2.217, 15.132], [5.687, 3.945, 19.121], [10.484, 2.402, 13.606], [0.671, 9.131, 17.018], [5.284, 3.632, 13.811], [5.818, 4.662, 14.565], [0.429, 3.161, 16.508]]}, "structure_after_r2SCAN": {"cell_angstrom": [10.5, 10.5, 30.0], "elements": "O Si O O O O O O O O O O O Si Si Si O O Si Si O O O O Si Si O Si Si O Si O Si O O O O Si O Si Si O O O Si O O O O O Si O O O O O O O Si O Si O Si O O Si Si Si Si O O O O Hf O O O Hf O O O Hf O O Hf O O Hf Hf O O Hf O O O O Hf O O O O Hf Hf O Hf O Hf Hf O Hf O O O Hf O O Hf O O Hf O O O Hf Hf O Hf O O O O Hf Hf O O Hf O O O O O Hf O O B O O O O O O O O V B V O V O O B V O O O B O O", "tags": "100110001110111100110010000011100110110001111101011010011110000111001100121121222111221122211111122121222221211212221121221121112212211221112221111111111111111111111111", "positions_angstrom": [[8.429, 9.415, 13.419], [8.002, 7.991, 6.381], [7.133, 3.147, 7.752], [7.942, 6.562, 9.823], [1.002, 6.448, 10.828], [8.863, 3.274, 5.844], [6.727, 7.056, 5.994], [1.797, 2.548, 8.831], [9.93, 7.291, 12.792], [3.239, 5.271, 11.088], [3.062, 7.909, 10.184], [3.029, 1.208, 6.917], [0.23, 9.729, 12.195], [7.075, 10.249, 13.676], [10.152, 3.235, 12.296], [3.32, 7.119, 13.634], [7.755, 9.486, 5.719], [6.931, 1.698, 5.495], [4.669, 5.201, 11.805], [4.369, 9.799, 12.724], [6.109, 5.636, 8.127], [7.339, 0.576, 7.855], [0.279, 2.771, 10.875], [2.779, 5.827, 8.732], [5.842, 5.8, 6.54], [6.678, 1.872, 8.622], [9.803, 2.257, 8.3], [6.895, 0.259, 6.297], [4.337, 8.853, 9.823], [2.631, 6.914, 18.658], [0.583, 6.238, 12.39], [10.271, 7.116, 8.512], [10.006, 3.238, 6.981], [0.552, 0.378, 9.761], [3.559, 7.015, 15.232], [5.298, 10.439, 6.299], [5.841, 5.452, 10.746], [7.798, 1.735, 11.515], [10.113, 4.796, 7.427], [2.876, 5.554, 7.133], [8.895, 7.682, 9.17], [6.943, 2.097, 10.191], [8.547, 3.03, 12.139], [4.489, 9.855, 11.094], [9.926, 8.828, 13.299], [2.795, 2.32, 14.688], [8.03, 8.326, 7.966], [1.892, 6.446, 13.32], [1.516, 6.285, 6.548], [4.782, 8.358, 17.244], [10.048, 10.11, 10.778], [4.183, 9.732, 8.464], [6.96, 1.065, 12.712], [0.881, 2.665, 6.332], [4.234, 6.1, 6.409], [9.336, 8.788, 10.226], [3.296, 8.651, 13.138], [3.957, 0.699, 13.388], [2.486, 6.393, 10.188], [3.01, 3.944, 6.939], [10.464, 6.344, 7.088], [6.355, 4.455, 5.725], [4.367, 0.51, 7.502], [10.495, 4.764, 12.599], [8.878, 0.674, 11.018], [6.348, 6.396, 9.549], [2.219, 2.569, 7.251], [7.271, 3.165, 6.139], [0.436, 1.983, 9.474], [5.6, 7.839, 9.615], [9.401, 7.14, 6.082], [5.075, 1.674, 8.405], [7.786, 9.003, 17.313], [9.647, 9.736, 23.955], [4.698, 9.736, 20.278], [9.962, 9.314, 19.406], [6.146, 8.272, 22.562], [9.708, 5.558, 20.192], [2.647, 0.495, 22.375], [2.648, 3.02, 22.563], [7.897, 0.529, 24.331], [8.049, 8.111, 19.114], [6.21, 7.029, 18.99], [9.653, 6.917, 18.638], [7.896, 7.154, 22.851], [4.395, 5.78, 24.323], [8.029, 6.901, 20.767], [4.152, 3.086, 18.954], [2.647, 9.737, 23.956], [4.398, 8.588, 24.383], [9.645, 0.489, 22.372], [6.146, 0.604, 20.013], [7.592, 9.732, 20.196], [9.627, 4.348, 18.39], [2.646, 4.338, 18.452], [8.002, 4.442, 20.354], [8.084, 3.09, 18.784], [4.397, 0.53, 24.326], [2.647, 8.27, 22.564], [4.223, 0.722, 15.821], [6.148, 5.746, 22.37], [2.556, 5.569, 20.209], [4.397, 1.905, 22.856], [9.647, 3.015, 22.567], [6.147, 4.489, 23.952], [7.894, 3.339, 24.381], [4.395, 7.156, 22.853], [0.87, 3.227, 18.442], [7.896, 8.588, 24.378], [4.214, 8.156, 19.161], [4.433, 1.793, 20.661], [0.898, 3.336, 24.381], [7.823, 1.788, 20.65], [6.148, 9.738, 23.955], [9.648, 8.267, 22.563], [0.894, 5.778, 24.331], [9.516, 0.509, 20.281], [4.303, 6.916, 20.739], [9.65, 5.739, 22.37], [2.76, 0.502, 20.265], [2.641, 5.744, 22.373], [4.397, 3.339, 24.381], [4.282, 4.477, 20.445], [0.892, 8.088, 18.66], [0.896, 7.15, 22.857], [2.377, 9.298, 19.391], [6.155, 5.437, 20.282], [5.432, 5.314, 16.605], [0.897, 8.586, 24.383], [7.896, 5.78, 24.323], [6.98, 0.247, 15.22], [2.646, 4.488, 23.954], [7.896, 1.902, 22.857], [0.892, 6.922, 20.657], [7.39, 3.417, 16.667], [0.897, 1.902, 22.855], [6.147, 3.022, 22.561], [9.833, 1.896, 18.886], [4.755, 0.923, 18.218], [0.895, 1.133, 20.816], [6.149, 0.496, 22.374], [9.647, 4.487, 23.955], [0.895, 0.527, 24.327], [0.876, 4.314, 20.278], [4.03, 1.463, 14.565], [5.819, 9.329, 13.275], [9.332, 0.516, 16.45], [6.237, 7.517, 15.196], [2.394, 1.87, 18.853], [5.141, 2.482, 14.51], [0.14, 8.833, 14.728], [4.58, 6.334, 12.958], [7.319, 1.118, 18.198], [5.06, 7.086, 16.134], [0.759, 9.522, 15.718], [7.825, 0.119, 16.765], [4.902, 3.727, 12.45], [5.962, 3.818, 15.958], [1.24, 0.304, 15.391], [4.693, 2.79, 16.906], [4.569, 1.362, 16.937], [1.195, 1.978, 15.012], [6.114, 3.737, 18.995], [10.71, 2.36, 13.57], [0.987, 8.934, 16.896], [5.481, 3.483, 13.633], [6.381, 4.308, 14.273], [0.787, 2.875, 16.382]]}, "run_times": ["melt and quench of 2 cells with the learned potential PET-MAD, 64 runs (168 atoms): 3,073 to 8,856 s each on 4 vCPUs (AMD EPYC, Intel Xeon).", "r²SCAN relaxation, 128 runs (168 atoms): 133 to 904 s each on 16 vCPUs (AMD EPYC, Intel Xeon).", "HSE06 single point, 4 runs (168 atoms): 426 to 1,150 s each on 16 vCPUs (AMD EPYC, Intel Xeon)."]}